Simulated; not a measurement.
{"formula": "Ti3Te4", "space_group": "C2/m", "property": "Bader charges", "method": {"name": "r²SCAN, with Bader's analysis of the density", "program": "our DFT code", "known_error": "In our tests on over 100 crystals, our DFT code's and VASP's mean charges of an element differed by 0.01 e in the median, and by about 0.3 e at most, in perchlorates, where our DFT code's match a calculation with all the electrons."}, "notes": ["Sites are numbered by element in the order of the structure's list, and are given only where an element's atoms differ by 0.05 e or more.", "A Bader charge is not an oxidation state: in a salt it's usually smaller, and in an alloy it also counts how the atoms share the space.", "Our own script averages the atoms' charges, and gives any maximum of the density on a bond between two like atoms of a non-metal or metalloid to those atoms.", "Electrons between the atoms, as in an electride, count as an atom's unless the density has a maximum there.", "The values leave out spin–orbit coupling.", "The remaining notes are on the crystal's structure and ground state.", "A crystal with this formula and space group has been made, but this one began from another, predicted structure, and needn't have the same arrangement of atoms.", "r²SCAN can give a metal moments that are too large, or that the real one lacks, and can choose the wrong order."], "values": {"mean_charges_e": {"Ti": 1.36, "Te": -1.02}, "charges_of_unlike_sites_e": {"Ti1": 1.33, "Ti2": 1.38}, "mean_basin_volumes_Å3": {"Ti": 12.1, "Te": 35.5}}, "structure": {"cell": {"a": 15.172, "b": 3.868, "c": 6.977, "beta": 119.36}, "sites": [["Ti", "2a", 0, 0, 0], ["Ti", "4i", 0.2565, 0, 0.2114], ["Te", "4i", 0.1109, 0, 0.7741], ["Te", "4i", 0.3619, 0, 0.6989]], "relaxed_in": "r²SCAN", "starting_structure": "a calculated one from the Alexandria database"}, "ground_state": {"method": "r²SCAN", "program": "our DFT code", "energy_above_hull_meV_per_atom": 0, "magnetic_order": "ferromagnetic", "kind_of_order_is_decided_in_this_method": false}, "notes_on_the_results": {"notes": ["The remaining notes are on the crystal's structure and ground state.", "The relaxed crystal is far from the starting structure.", "The search for the ground state also went on from the structure and moments of another calculation of this crystal, which had ended lower than its usual starts, and whose times aren't counted here. That calculation began from its own structure, in space group C2/m, which may have been a measured one."]}, "run_times": {"this_property": ["Our DFT code, r²SCAN single point with Bader charges (7 atoms, 512 k-points, spin-polarised): 2.0 min on 4 vCPUs (Intel Xeon)."]}}